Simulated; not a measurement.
{"film": "amorphous In–Ga–Zn oxide (In:Ga:Zn = 1:2:1)", "defect": "one added F", "series": "Added F atoms in amorphous In–Ga–Zn oxide (In:Ga:Zn = 1:2:1), from site to site", "method": "Plane-wave PAW DFT in our DFT code, at the one k-point (¼, ¼, ¼) and at the film's own fixed lattice. r²SCAN found the structures, with the middle of a smooth cutoff at 330 eV in the searches and then at 540 eV. HSE06, DD-PBE0 and HISS are single points at those structures, at 510 eV. DD-PBE0 has 1/ε∞ = 0.287 of exact exchange, by the film's calculated ε∞, and HISS is a double range-separated hybrid. An even number of electrons was relaxed without spin, and then tested for a lower magnetic state in r²SCAN, but not in the hybrids. \"HSE06, relaxed\" is no single point, but has each structure converged again in HSE06. At each charge DFT relaxed starting structures about the site. Where a first round of those gave a form of the wanted sort, with an even number of electrons, a learned potential proposed more. The lowest form of that sort was taken, which needn't be the lowest in the cell. Where hops were searched, it then settled, step by step, into any lower minimum that it reaches with its charge kept, either over less than 0.2 eV or, if that minimum is no hop away, by a way no higher than its lowest hop. The film wasn't annealed about it. Only the ion F⁻ was searched, between the film's atoms or in the place of an O that it pushes out. The first starts lay within about 3.5 Å of the chosen O, and were followed wherever they relaxed to. A formation energy has the Fermi level at the same method's conduction edge, counts F from ½F₂ at rest, and has Kumagai and Oba's correction for a charge's images. The edges are from a 2×2×2 mesh through Γ. Electrons that spread over more than a quarter of the atoms are the band's, and give no value. Atoms' charges and spins, lengths and harmonic wavenumbers are r²SCAN's, the last with all but the defect's own atoms held. A free energy adds the ideal gases, those atoms' modes and an O₂'s spin states, less the chosen O's three modes for each O of the film that those atoms include or replace, and no other change in the film's vibrations or edges. To see whether the glass itself had relaxed, each of r²SCAN's forms was undone and relaxed, which can miss a gain. A form one hop away wasn't, and may include one. It's the end of a hop that was recorded, and others may end lower. In, Ga and Zn count as bonded to O, F or N within 2.65, 2.35 and 2.5 Å, and to Cl within 0.35 more. Two anions are bonded within 2.1 Å, or 2.3 with Cl. A metal's count of O leaves out an added O₂. Its bond to O is broken or made if it passes that length by 0.15 Å on both sides. Coordinates are in Å from the middle of the defect's anions, or from the O that has most of a lone hole, as are a form's distances to the chosen site and to other forms. The film's change leaves out any atom that is added or taken out, with its bonds.", "film's_making": "The film is modelled by 8 cubic, periodic and stoichiometric cells of 171 atoms, with no surface and no hydrogen of their own. A learned potential cooled each from a melt, at 10 K/ps from 1,900 to 700 K, at no pressure. r²SCAN relaxed the cells to zero pressure, though a cube keeps a shear stress of about 1 GPa, and aged them: it put a vacancy (neutral, and +2) or a proton at each O, or a hydride beside each metal atom, relaxed, undid that and relaxed again, and kept any form that was over 0.04 eV lower with no O–O or metal–metal bond. A wider search can still find lower ones. A sputtered or ALD film isn't made so, and its structure may differ.", "known_errors": "At 30 sites of ten such defects in three compositions, r²SCAN's search was repeated with up to twice the starts and other random shakes. Of their 55 forms, 51 kept their energy within 0.05 eV. The other four differed by 0.3 to 0.5 eV (20 to 35% of r²SCAN's mean gap), two each way, so a search can miss a lower form. In cells four times as large, relaxed again in r²SCAN at the lower cutoff and with no new search, 55 formation energies moved by 0.13 eV, and 39 levels by 0.12 (root mean squares; both about 9% of that gap). Those of charged added O, of two holes and of two trapped electrons moved by up to 0.5. At the same structures, 16 r²SCAN levels differed in VASP by 0.04 eV, and 47 formation energies by 0.08 (root mean squares; 3 and 6% of that gap).", "lab_check": "No energy or level of this defect in an amorphous film was compared with a measurement, so those and their trends with composition are unchecked. In crystals, the enthalpies of making ZnF₂ and GaF₃ from their metals' oxides and F₂, with O₂ given off, were compared with measured ones, at 298 K and with r²SCAN's harmonic modes. HSE06's were 2.5% off (0.05 eV for each F; a root mean square), within our bar of 0.2 eV, r²SCAN's and DD-PBE0's 3%, and HISS's 6%. HSE06's gap of amorphous InGaZnO₄ is 21% under measured ones, and DD-PBE0's and HISS's are 8 to 9% over.", "cell": {"atoms": "In18 Ga36 Zn18 O99", "side_Å": 13.02, "film's_density_g/cm³": 5.66}, "site": "cell 6, site 161, an O that was chosen at random, apart from its cell's others", "cell's_gap_eV": {"r²SCAN": 1.63, "HSE06": 2.75, "DD-PBE0": 3.81, "HISS": 3.72, "HSE06, relaxed": 2.82}, "calculated_static_permittivity_in_the_correction": 12.2, "charges": [{"charge": "−1", "starting_structures": "63", "it_is": "a fluoride ion", "its_anions": [{"atom": "F", "its_metals_(and_how_many_O_each_has)": "Ga at 1.97 Å (4 O), Ga at 2.02 Å (4 O)", "Bader_charge_e": -0.78}], "from_the_chosen_site_Å": 7.01, "film's_change": {"furthest_move": "O by 0.27 Å"}, "atoms_within_3.5_Å_xyz": "F 0.00 0.00 0.00; Ga 1.82 -0.73 -0.19; Ga 0.21 1.65 -1.14; O 1.84 0.77 -1.40; O 0.45 2.55 0.54; Ga -0.41 -1.59 2.14; O 1.57 -1.70 1.50; O -0.60 -2.63 0.66; O -0.24 0.13 2.78; O -1.14 1.14 -2.29; O 1.51 -2.20 -1.26; O 2.64 1.14 1.97", "its_own_atoms'_wavenumbers_cm⁻¹": [387, 325, 213], "formation_energy_eV": {"r²SCAN": -3.45, "HSE06": -3.45, "DD-PBE0": -3.94, "HISS": -4.05, "HSE06, relaxed": -3.48}, "of_which_the_images'_correction_in_r²SCAN_eV": 0.12, "to_add_for_a_free_energy_eV": {"against": "1 bar of F₂", "100 °C": 0.33, "250 °C": 0.46}}], "note_on_the_runs": "A run of rough relaxations has up to four, with the time of all and the steps of the longest.", "run_times": ["rough r²SCAN relaxations of a search, in our DFT code, 19 runs (171 to 172 atoms): 94 to 1,633 s each on 4 vCPUs (AMD EPYC, Intel Xeon).", "relaxations with a learned potential, and not DFT (172 atoms): 7 s on one shared H100.", "r²SCAN relaxation and single point, in our DFT code, 2 runs (171 to 172 atoms): 286 to 366 s each on 8 vCPUs (AMD EPYC, Intel Xeon).", "single points in HSE06, DD-PBE0, HISS, with the search for lower states, in our DFT code (172 atoms): 43 s on one H100.", "HSE06 relaxation and single point, in our DFT code (172 atoms): 24 s on one H100.", "r²SCAN force constants by finite differences, in our DFT code, 2 runs (171 to 172 atoms): 363 to 632 s each on 8 vCPUs (AMD EPYC, Intel Xeon).", "the molecule F₂ in each method, with its modes, in our DFT code (2 atoms): 127 s on 8 vCPUs (AMD EPYC).", "rough r²SCAN relaxations of a search, in our DFT code (171 atoms): 49 s on 8 vCPUs (AMD EPYC).", "single points in HSE06, DD-PBE0, HISS, with the search for lower states, in our DFT code (171 atoms): 40 s on one H200.", "HSE06 relaxation and single point, in our DFT code (171 atoms): 26 s on one H200.", "single points in r²SCAN, HSE06, DD-PBE0, HISS, with the search for lower states, in our DFT code (171 atoms): 139 s on one H200.", "single points in HSE06, with the search for lower states, in our DFT code (171 atoms): 38 s on one H200."]}